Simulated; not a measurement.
{"formula": "PdBr4Cl", "space_group": "P-1", "property": "magnetic ground state among collinear orders", "method": {"name": "r²SCAN+rVV10", "program": "dft", "known_error": "On insulators without a U in our tests, it told rightly whether a magnet has a net moment or is an antiferromagnet in 124 of 135, missed measured ordered moments by 0.4 μB on average, and gave an order to 9 of 22 that really have none. Its competing phases and elements may have used any of our builds. Put on one zero, their energies agreed within 0.13 meV per atom in nine of ten, but about one magnetic run in fifty ended in another state."}, "notes": ["The moments are spins alone, and a site's is that within a sphere whose radius is about 0.4 of its atom's shortest bond.", "A label such as Br2 counts that element's sites, in the structure's order.", "Without a U, the gap in r²SCAN+rVV10 of a compound with moments on an open d shell can be several times too narrow."], "caution": "Some of these results are doubtful; see the notes after them.", "structure": {"cell": {"a": 6.282, "b": 6.315, "c": 9.436, "alpha": 100.03, "beta": 101.39, "gamma": 97.18}, "sites": [["Pd", "2i", 0.2194, 0.461, 0.398], ["Br", "2i", 0.0029, 0.1825, 0.1857], ["Br", "2i", 0.067, 0.3037, 0.6114], ["Br", "2i", 0.2771, 0.5401, 0.1293], ["Br", "2i", 0.476, 0.7562, 0.583], ["Cl", "2i", 0.4936, 0.838, 0.1134]], "relaxed_in": "r²SCAN+rVV10", "starting_structure": "a calculated one from the Alexandria database"}, "values": {"magnetic_order": "antiferromagnetic", "kind_of_order_is_decided_in_this_method": false, "net_moment_μB_per_formula_unit": 0.0, "site_moments_μB": {"Pd": [0.47, -0.47], "Br2": [0.19, -0.19], "Br3": [0.09, -0.09]}, "list_of_orders": [{"order": "spins opposed in none of the Pd–Pd pairs at 3.60 Å, none at 3.69 Å, none at 6.28 Å, none at 6.31 Å and all at 7.60 Å", "energy_meV_per_magnetic_atom": -1.3}, {"order": "the ground state's order (spins opposed in none of the Pd–Pd pairs at 3.60 Å, none at 3.69 Å, none at 6.28 Å, all at 6.31 Å and all at 7.60 Å)", "energy_meV_per_magnetic_atom": -0.4}, {"order": "parallel spins", "energy_meV_per_magnetic_atom": 0}, {"order": "spins opposed in all of the Pd–Pd pairs at 3.60 Å, none at 3.69 Å, all at 6.28 Å, all at 6.31 Å and none at 7.60 Å", "energy_meV_per_magnetic_atom": 1.0}]}, "ground_state": {"method": "r²SCAN+rVV10", "program": "dft", "energy_above_hull_meV_per_atom": 90}, "notes_on_the_results": {"notes": ["By their coarse meshes of k-points, the list's energies can be several meV off.", "The crystal's relaxation began in space group C2/c with 12 atoms in the primitive cell, and didn't keep that symmetry.", "The magnetic order is undecided, since the lowest states are too close to rank with confidence. One of them has a net moment of 1.0 μB per formula unit, and the values are for another. Spins are parallel out to 6.28 Å, and opposed in all of the Pd–Pd pairs at 6.31 Å and in all at 6.87 Å. The spins form (011) layers 1.3 to 3.3 Å apart, two up and two down.", "No state is clearly lower than this one, of those found from 30 collinear starts. The list's distances and energies, per Pd, are from rougher runs with fewer k-points, on one structure close to the final one. With the two compared states relaxed and with the full k-points, this state lies 0.5 meV per Pd below parallel spins. The gap depends on the order: in r²SCAN+rVV10 and on the same k-points, another state, with a net moment of 1.0 μB per formula unit, has a gap that is 0.09 eV narrower. With the full k-points, and relaxed, the order that promised the most (at −1.3 in the rougher runs) lies 0.9 meV per Pd below this state. The list leaves out further states, from +6.7 up.", "Parallel spins gain 108 meV per Pd by a distortion that changes the crystal's symmetry, to which an opposed order led, and the comparison allows for that."]}}